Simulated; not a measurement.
{"formula": "Ca2MgCu2", "space_group": "C2/c", "property": "orbital make-up of the electronic states", "method": {"name": "r²SCAN, with Löwdin's projections of the states", "program": "our DFT code", "known_error": "In our tests on 61 crystals, our DFT code and VASP agreed within 0.05 eV on a centre and 1 point on a share nine times in ten, but another choice of orbitals often changes a share by 10 to 60% of itself, and typically moves a centre by 0.1 eV, or by 0.3 for an early metal's d and 0.7 for a metal's p."}, "notes": ["Our DFT code projects the states on free atoms' orbitals, made orthogonal by Löwdin's method, and our own script averages over energy, so counts and shares are approximate.", "A shell's centre is the mean energy of the middle 80% of its filled states, over all its element's atoms, and its marks are the means around their 10% and 90% points. Its count includes its share of the bonds, so a formally empty shell has one too.", "Energies are from the Fermi level, and states are counted down to −12 eV. A shell may have gaps between its marks, so its centre is a mean and needn't be a level. Weight in a distant band can pull a mark far out, and the centre too.", "Densities of states are of both spins, and are converged to about 5%, except beside narrow peaks and in dips. Those at the Fermi level are averaged over about 0.1 eV, so beside a steep edge they take in its tail.", "The empty d shell of Ca is projected on for the shares, and not for the counts.", "The d shell of Ca is wide enough to take in part of the neighbours' states, so its weight at the Fermi level can be too high."], "caution": "Some of these results are doubtful; see the notes after them.", "structure": {"cell": {"a": 10.325, "b": 5.813, "c": 7.915, "beta": 103.52}, "sites": [["Ca", "8f", 0.1479, 0.1408, 0.1463], ["Mg", "4e", 0, 0.6228, 0.25], ["Cu", "8f", 0.1473, 0.3494, 0.5033]], "relaxed_in": "r²SCAN", "starting_structure": "a calculated one from the Alexandria database"}, "values": {"filled_shells": {"Cu 3d": {"electrons_per_atom": 9.9, "centre_eV": -3.02, "lower_mark_eV": -3.5, "upper_mark_eV": -2.5}}, "states_at_the_fermi_level_per_eV_per_atom": 0.53, "mean_states_per_eV_per_atom_in_ranges_from_the_fermi_level": {"−1.5 to 0 eV": 0.42, "−0.3 to 0 eV": 0.5, "0 to 0.3 eV": 0.57, "0 to 1.5 eV": 0.69}, "shares_at_the_fermi_level_percent": {"Ca 3d": 40, "Cu 3d": 5, "the rest": 55}, "states_at_the_fermi_level_per_eV_per_atom_of_its_element": {"Ca 3d": 0.53, "Cu 3d": 0.063}}, "ground_state": {"method": "r²SCAN", "program": "our DFT code", "energy_above_hull_meV_per_atom": 17, "magnetic_order": "none"}, "notes_on_the_results": {"notes": ["Within 1.5 eV of the Fermi level the density of states, per eV and atom and averaged over about 0.1 eV, is highest (0.92) at +1.30 eV. Within 1.5 eV of the Fermi level it is lowest (0.33) at the lower end of that range.", "The rest of the states lies in shells that aren't named, such as most elements' outer s, or in no orbital, as between the atoms. At the Fermi level it is so large that the named shells are a poor description. Most metals' empty p shells aren't projected on, so their neighbours' counts and shares take in part of that weight."]}, "run_times": {"this_property": ["Our DFT code, r²SCAN single point with density of states, 2 runs (10 atoms, 245 k-points, 1,521-point k-mesh for the density of states): 38 to 41 s each on 16 vCPUs (AMD EPYC).", "Of these, the runs added for the analysis of the shells (methods run: r²SCAN) used 11 vCPU-minutes.", "Of these, the runs added for the analysis of the Fermi level (methods run: r²SCAN) used 10 vCPU-minutes.", "A calculation may also rest on runs that weren't added for it."]}}